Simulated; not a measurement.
{"formula": "AcNiIrO6", "space_group": "P312", "property": "band gap", "method": {"name": "HSE06, without phonons or spin–orbit coupling", "program": "dft", "known_error": "In our tests on 44 magnetic insulators of 3d metals, HSE06 missed the measured gap, mostly an edge of absorption, by 0.7 eV on average, and was usually too wide."}, "notes": ["Whether the gap is direct is judged in the zone of the magnetic cell, which is twice as large as the crystal's primitive cell and folds its bands.", "Spin–orbit coupling, which is left out, may change this gap.", "An atomic sphere holds only a third to three quarters of a 4d or 5d ion's spin.", "The remaining notes are on the crystal's structure and ground state.", "The magnetic orders were compared without spin–orbit coupling, which is strong on Ir, and can change which is lowest.", "r²SCAN+U can choose the wrong magnetic order, or give one to a crystal that really has none."], "caution": "Some of these results are doubtful; see the notes after them.", "structure": {"cell": {"a": 5.133, "c": 5.365}, "sites": [["Ni", "1a", 0, 0, 0], ["Ac", "1d", "1/3", "2/3", 0.5], ["Ir", "1e", "2/3", "1/3", 0], ["O", "6l", 0.3381, 0.0438, 0.7995]], "relaxed_in": "r²SCAN+U (U = 2.4 eV on Ni)", "starting_structure": "a calculated one from the Alexandria database"}, "values": {"band_gap_eV": 1.75, "gap_type": "indirect, but nearly direct", "least_direct_gap_eV": 1.76, "band_gap_with_spin_orbit_eV": null, "sizes_of_the_largest_moments_within_atomic_spheres_μB": {"Ir": 1.16, "Ni": 0.92, "O": 0.29}}, "ground_state": {"method": "r²SCAN+U", "program": "dft", "energy_above_hull_meV_per_atom": 31, "band_gap_eV": 0.57, "band_gap_with_spin_orbit_eV": 0.41, "magnetic_order": "antiferromagnetic", "kind_of_order_is_decided_in_this_method": false}, "notes_on_the_results": {"notes": ["HSE06 can hold up moments and open a false gap in a compound of a 4d or 5d metal that is really a metal, as many ruthenates and molybdates are.", "HSE06 with spin–orbit coupling isn't set up here for magnets. The change that the coupling makes in r²SCAN+U would leave a gap of 1.59 eV, but what it does to this partly filled shell there needn't hold in HSE06.", "The remaining notes are on the crystal's structure and ground state.", "The magnetic order is undecided, since the states that were compared may fill their orbitals differently.", "In its magnetic order, a distortion strains the crystal by up to 2.0% and shifts atoms by up to 0.09 Å, which is averaged out in the structure that is given."]}, "run_times": {"this_property": ["HSE06 single point with band energies, 2 runs (18 atoms, 32 k-points, bands at 5 k-points, spin-polarised): 4.8 to 17 min each on 32 vCPUs (Intel Xeon).", "PBEsol+U single point (18 atoms, 12 k-points, spin-polarised): 40 s on 4 vCPUs (Intel Xeon).", "PBEsol+U single point, 5 runs (18 atoms, 12 k-points, spin-polarised): 21 to 62 s each on 16 vCPUs (Intel Xeon), summing to 3.6 min.", "PBEsol+U search for the lowest filling of the orbitals (18 atoms, 12 k-points, spin-polarised, light settings): 18 s on 4 vCPUs (Intel Xeon).", "Together these used 13 vCPU-hours."]}}